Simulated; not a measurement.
{"formula": "Y3RuPd2", "space_group": "P4/mmm", "property": "Bader charges", "method": {"name": "r²SCAN, with Bader's analysis of the density", "program": "our DFT code", "known_error": "In our tests on over 100 crystals, our DFT code's and VASP's mean charges of an element differed by 0.01 e in the median, and by about 0.3 e at most, in perchlorates, where our DFT code's match a calculation with all the electrons."}, "notes": ["Sites are numbered by element in the order of the structure's list, and are given only where an element's atoms differ by 0.05 e or more.", "A Bader charge is not an oxidation state: in a salt it's usually smaller, and in an alloy it also counts how the atoms share the space.", "Our own script averages the atoms' charges, and gives any maximum of the density on a bond between two like atoms of a non-metal or metalloid to those atoms.", "Electrons between the atoms, as in an electride, count as an atom's unless the density has a maximum there."], "structure": {"cell": {"a": 3.44, "c": 10.516}, "sites": [["Y", "1a", 0, 0, 0], ["Y", "2g", 0, 0, 0.3423], ["Ru", "1d", 0.5, 0.5, 0.5], ["Pd", "2h", 0.5, 0.5, 0.1668]], "relaxed_in": "r²SCAN", "starting_structure": "a calculated one from the Alexandria database"}, "values": {"mean_charges_e": {"Y": 1.6, "Ru": -1.75, "Pd": -1.52}, "charges_of_unlike_sites_e": {"Y1": 1.65, "Y2": 1.57}, "mean_basin_volumes_Å3": {"Y": 15.1, "Ru": 26.3, "Pd": 26.4}}, "ground_state": {"method": "r²SCAN", "program": "our DFT code", "energy_above_hull_meV_per_atom": 11, "magnetic_order": "none"}, "run_times": {"this_property": ["Our DFT code, r²SCAN single point with Bader charges (6 atoms, 726 k-points): 16 s on 4 vCPUs (AMD EPYC)."]}}